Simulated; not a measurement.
{"formula": "ScMg2Ni9", "space_group": "R-3m", "property": "magnetic ground state among collinear orders", "method": {"name": "r²SCAN", "program": "dft", "known_error": "On metals of V to Ni other than oxides and halides in our tests, it told rightly whether a magnet has a net moment or is an antiferromagnet in 82 of 96, made strong magnets' net moments 14% too large on average, and gave moments to 13 of 22 that have no magnetic order. Its competing phases and elements may have used any of our builds. Put on one zero, their energies agreed within 0.13 meV per atom in nine of ten, but about one magnetic run in fifty ended in another state."}, "notes": ["The moments are spins alone, and a site's is that within a sphere whose radius is about 0.4 of its atom's shortest bond.", "A label such as Ni1 counts that element's sites, in the structure's order.", "Moments that are too large can reverse the polarisation's sign, as they do in iron.", "In our tests r²SCAN made most magnetic metals' net moments too large, a few by over half. A weak moment can be several times too large, and even a large one may not be real."], "caution": "Some of these results are doubtful; see the notes after them.", "values": {"magnetic_order": "ferromagnetic", "kind_of_order_is_decided_in_this_method": true, "net_moment_μB_per_formula_unit": 3.25, "magnetisation_T": 0.25, "site_moments_μB": {"Sc": -0.09, "Ni1": 0.31, "Ni2": 0.42, "Ni3": 0.45}, "spin_polarisation_at_fermi_level_percent": -46, "list_of_orders": [{"order": "parallel spins", "energy_meV_per_magnetic_atom": 0}, {"order": "spins opposed in all of the Ni3–Ni3 pairs at 3.90 Å (0.3 μB on only 7/9 of the Ni)", "energy_meV_per_magnetic_atom": 15.0}, {"order": "no moments", "energy_meV_per_magnetic_atom": 18.2}]}, "structure": {"cell": {"a": 4.735, "c": 23.388}, "sites": [["Sc", "3a", 0, 0, 0], ["Mg", "6c", 0, 0, 0.1428], ["Ni", "3b", 0, 0, 0.5], ["Ni", "6c", 0, 0, 0.3337], ["Ni", "18h", 0.1655, 0.8345, 0.2499]], "relaxed_in": "r²SCAN", "starting_structure": "a calculated one from the Alexandria database"}, "ground_state": {"method": "r²SCAN", "program": "dft", "energy_above_hull_meV_per_atom": 13}, "notes_on_the_results": {"notes": ["By their coarse meshes of k-points, the list's energies can be several meV off.", "The polarisation is averaged over about 0.1 eV, and is negative since it favours the minority spin.", "DFT often gives a metal weak moments that the real one lacks, so this one's may not be real.", "This is the lowest state found from 14 collinear starts. The list's distances and energies, per Ni, are from rougher runs with fewer k-points, on the structure relaxed from parallel spins. With the two compared states relaxed and with the full k-points, the best other state lies 14.0 meV per Ni higher."]}}